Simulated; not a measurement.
{"formula": "YAgSe2", "space_group": "Cm", "property": "relaxed structure and formation energy", "method": {"name": "r²SCAN", "program": "dft", "known_error": "On compounds other than oxides and halides in our tests, it missed measured formation enthalpies by 0.06 eV per atom and volumes by 1.6% on average. Its competing phases and elements may have used any of our builds. Put on one zero, their energies agreed within 0.13 meV per atom in nine of ten, but about one magnetic run in fifty ended in another state."}, "notes": ["A learned potential took the relaxation's first steps, and DFT finished it. No distortion of lower symmetry was looked for, except any that an order of spins or orbitals brings, so the crystal may be unstable against one.", "The hull is built from a list of measured and predicted phases of these elements, in the same method. Most of those were relaxed by a learned potential and then loosely by DFT, which in a few left the potential's cell as it was.", "In our tests the cohesive energies of 22 transition metals missed by 0.4 eV per atom on average, and a compound carries its elements' errors in proportion.", "A label such as Ag1 counts that element's sites, in the structure's order.", "The formation energy is relative to fcc Ag, hcp Y (ferromagnetic in r²SCAN, unlike the real metal; the moments lower that metal by about 40 meV per Y atom) and trigonal Se.", "r²SCAN puts Cu's and Ag's filled d levels too high, so such a compound's gap is typically 0.6 to 1.1 eV too narrow, and can close."], "caution": "Some of these results are doubtful; see the notes after them.", "values": {"formation_energy_eV_per_atom": -1.4, "energy_above_hull_meV_per_atom": 35, "cohesive_energy_eV_per_atom": 4.41, "band_gap_eV": 1.06, "gap_is_direct": false, "least_direct_gap_eV": 1.94, "density_g_per_cm3": 6.0, "volume_Å3_per_atom": 24.54, "magnetic_order": "none", "dimensions_of_bonding": 3, "is_polar": true, "nearest_neighbours_Å": {"Ag–Se": 2.68, "Y–Se": 2.82}, "neighbours": {"Ag1": "5 Se (4 at 2.68 to 2.90 and 1 at 3.30 Å) and 1 Ag at 3.31 Å [1 more Se at 3.90 Å]", "Ag2": "5 Se at 2.74 to 2.99 Å and 1 Ag at 3.31 Å", "Y1 and Y2": "6 Se at 2.82 to 2.92 Å [YSe₆ octahedron, angles 84 to 97°]", "Se1": "3 Ag (1 at 2.74, 1 at 2.78 and 1 at 2.99 Å) and 3 Y (2 at 2.83 and 1 at 2.89 Å)", "Se2": "3 Y (1 at 2.84, 1 at 2.88 and 1 at 2.90 Å) and 3 Ag (2 at 2.90 and 1 at 2.93 Å)", "Se3": "3 Y (1 at 2.82, 1 at 2.84 and 1 at 2.92 Å) and 2 Ag at 2.88 Å", "Se4": "2 Ag at 2.68 and 3.30 Å and 3 Y (2 at 2.83 and 1 at 2.85 Å)"}, "shortest_distances_of_other_pairs_Å": {"Ag–Y": 3.65}, "lowest_mixture_of_other_formulas": [{"formula": "Y2Se3", "space_group": "Fddd", "share_of_atoms": 0.625, "formation_energy_eV_per_atom": -2.198, "structure_is_from": "the Materials Project"}, {"formula": "Ag2Se", "space_group": "P2_12_12_1", "share_of_atoms": 0.375, "formation_energy_eV_per_atom": -0.132, "structure_is_from": "the Materials Project"}], "energy_above_that_mixture_meV_per_atom": 24}, "measured": ["Measured on AgYSe2 (orthorhombic, AgErSe2 type, P212121): density 5.79 g/cm³ (X-ray density)."], "structure": {"cell": {"a": 13.427, "b": 5.606, "c": 5.725, "beta": 114.36}, "sites": [["Ag", "2a", 0, 0, 0], ["Ag", "2a", 0.2253, 0, 0.8988], ["Y", "2a", 0.4512, 0, 0.5572], ["Y", "2a", 0.6977, 0, 0.2916], ["Se", "2a", 0.2153, 0, 0.3665], ["Se", "2a", 0.4627, 0, 0.0632], ["Se", "2a", 0.6837, 0, 0.7867], ["Se", "2a", 0.9305, 0, 0.4892]], "relaxed_in": "r²SCAN", "before_relaxation": {"source": "a calculated one from the Materials Project", "space_group": "P1", "cell": {"a": 5.719, "b": 5.723, "c": 7.296, "alpha": 66.96, "beta": 67.17, "gamma": 89.96}, "sites": [["Ag", "1a", 0, 0, 0], ["Ag", "1a", 0.251, 0.745, 0.4907], ["Y", "1a", 0.4907, 0.4984, 0.9982], ["Y", "1a", 0.7481, 0.2476, 0.4967], ["Se", "1a", 0.2597, 0.2569, 0.4723], ["Se", "1a", 0.5115, 0.0115, 0.9715], ["Se", "1a", 0.7335, 0.734, 0.5236], ["Se", "1a", 0.9803, 0.4871, 0.0229]]}}, "notes_on_the_results": {"notes": ["The crystal's relaxation moved far from the starting structure.", "The crystal's relaxation began in space group P1 with 8 atoms in the primitive cell, and ended within 0.03 Å of the higher symmetry of space group Cm.", "Through its 5 Se, each Ag shares edges with 6 Y, and corners with 8 Ag (Ag–Se–Ag 74 to 175°) and 3 Y. Through its 6 Se, each Y shares edges with 6 Ag and 4 Y, and corners with 3 Ag and 4 Y (Y–Se–Y 164 to 174°).", "The crystal lies 35 meV per atom above another structure of this formula, one built by analogy with a form of YAgTe₂, in space group P-42_1m. That structure has a formation energy of −1.434 eV per atom and 24.5 Å³ per atom, and is listed with 8 atoms in its primitive cell. On its own mesh of k-points, that structure's gap is 1.4 eV in r²SCAN.", "Another structure of this formula, one from the Materials Project in space group P2_12_12_1, lies 25 meV per atom below the crystal.", "No moments survive from a start with parallel spins.", "The band gap is indirect, from the zone-boundary point k = (0.5, 0.5, −0.5) to Γ. The least direct gap lies at Γ. Here k is in the reciprocal axes of the conventional cell."]}, "run_times": {"relaxation_and_ground_state": ["The learned potential PET-MAD, first guess at the structure, which DFT may not use (8 atoms): 14 s on 4 vCPUs (AMD EPYC).", "r²SCAN single point (8 atoms, 4×4×4 k-mesh, spin-polarised): 39 s on 4 vCPUs (Intel Xeon).", "r²SCAN relaxation, 2 runs (8 atoms): 16 s (225 k-points, 3 steps) and 32 s (100 k-points, 12 steps) on 16 vCPUs (AMD EPYC).", "r²SCAN single point with band energies (8 atoms, 48 k-points, bands at 149 k-points): 12 s on 16 vCPUs (AMD EPYC).", "r²SCAN single point with band energies (8 atoms, 48 k-points, bands at 21 k-points): 16 s on 4 vCPUs (Intel Xeon).", "Together these used 21 vCPU-minutes."]}}